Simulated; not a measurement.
{"formula": "PbO", "space_group": "Pbcm", "property": "point defect", "of": {"defect": "Pm on Pb's site"}, "method": {"name": "HSE06 supercell at one k-point, with the atoms held where r²SCAN+rVV10 left them after a search in PBEsol, and corrected for its size, with the 4f electrons of Pm held in the core, as many as Pm³⁺ has", "program": "VASP 6.6.1, with our DFT code for the band gap and the permittivities, and pydefect 0.10.1 for the correction", "known_error": "This sort of defect wasn't checked systematically, but donors' levels deeper than 0.1 eV were 0.3 eV from measured ones on average, and anion vacancies' 0.5 eV; any level at which the 4f shell of Pm gains or loses an electron is missing, and so is any charge that needs one."}, "notes": ["The 4f electrons of Pm are held in the core, so any band edge, level or trapping that they would bring is left out.", "Only the nearest neighbours are listed, so longer bonds may be left out.", "A shallow level's depth isn't the hybrid's own, since the model takes its mass and permittivity from the study in r²SCAN. In such a compound of Pb, HSE06's gap may be too wide as well as too narrow, and the levels' depths err with it.", "The remaining notes are on the crystal's structure and ground state.", "The gap in r²SCAN+rVV10 is typically 20 to 30% too narrow, by our tests.", "With spin–orbit coupling a gap in r²SCAN+rVV10 is usually too narrow, so it needn't be nearer the real one than the gap without."], "caution": "Some of these results are doubtful; see the notes after them.", "structure": {"cell": {"a": 5.93, "b": 5.509, "c": 4.706}, "sites": [["Pb", "4d", 0.2298, 0.0109, 0.25], ["O", "4d", 0.1329, 0.407, 0.25]], "relaxed_in": "r²SCAN+rVV10", "starting_structure": "a measured one from the Crystallography Open Database"}, "values": {"host_band_gap_eV": 2.96, "stable_charges": [1, 0], "transition_levels": [{"charges": "+1/0", "above_valence_band_eV": 2.96, "below_conduction_band_eV": 0.0, "kind": "shallow donor"}]}, "ground_state": {"method": "r²SCAN+rVV10", "program": "our DFT code", "energy_above_hull_meV_per_atom": 0, "magnetic_order": "none"}, "notes_on_the_results": {"notes": ["Charges from +1 to −1 were calculated, in a supercell of 64 atoms whose images lie 11.1 Å apart. There, at one mean-value k-point, away from Γ, VASP relaxed nine defect structures with PBEsol, and then, with r²SCAN+rVV10, the best at each charge that the defect held. A relaxation stops, often at its first step in the second functional, once it is predicted to gain under 4 meV more in the first or 8 meV in the second, and that gain is counted. One that runs out of steps may have up to 50 meV left. The size correction (after Kumagai and Oba) uses a static permittivity of 9 to over 200 by axis.", "VASP then ran HSE06 on three of the defect's structures and on the perfect cell, with the atoms held. Those are the states that were stable in r²SCAN or might become so, and the hybrid hasn't tested any other charge. The valence-band top is the perfect cell's highest level, moved by r²SCAN's step from its k-point to the true top, and the gap of 3.0 eV is HSE06's by our DFT code. These values leave out spin–orbit coupling, which narrows the ground state's gap by 0.12 eV.", "As the Fermi level rises through the gap, the defect's charge goes from +1 to 0. (+1/0) is shallow: no deeper state of its electron was found, and a hydrogen-like model with a calculated band mass of 0.35 free-electron masses binds it by under 0.01 eV. No negative state was found to be stable in the gap (though the crossing (+1/−1) lies only 0.12 eV inside the conduction band).", "Counting from the valence-band top, the study from r²SCAN+rVV10's energies, in the same gap, has (+1/0) shallow, under 0.01 eV from the conduction-band bottom by a hydrogen-like model.", "At a charge of +1, it has 4 O at 2.17 to 2.36 Å, where Pb had 4 O at 2.23 to 2.46 Å, and lies 0.3 Å off the site.", "At a charge of +1, HSE06 leaves a force of 0.9 eV/Å, net of any in the perfect cell, on an atom, so that state might gain up to some tenths of an eV by relaxing."]}, "run_times": {"this_property": ["Our DFT code, r²SCAN single point, 2 runs (8 atoms): 4 s (240 k-points) and 5 s (72 k-points) on 4 vCPUs (AMD EPYC 9R45).", "Our DFT code, r²SCAN single point with band energies, 5 runs (8 atoms): from 4 s (72 k-points, bands at 15 k-points) to 12 s (72 k-points, bands at 49 k-points) on 4 vCPUs, summing to 36 s.", "Our DFT code, HSE06 single point with band energies (8 atoms, 64 k-points, bands at 5 k-points): 53 s on 16 vCPUs (AMD EPYC).", "Our DFT code, r²SCAN DFPT Γ-point phonons, permittivity and Born charges with their ground state (8 atoms, 96 k-points, further k-points of its own for the field's response): 20 s on 16 vCPUs (AMD EPYC).", "Our DFT code, r²SCAN DFPT Γ-point phonons with their ground state (8 atoms, 384 k-points): 33 s on 16 vCPUs (AMD EPYC).", "pydefect, finite-size charge corrections, 13 runs: 3 to 4 s each on 4 vCPUs (AMD EPYC), summing to 43 s.", "Its runs, timed or not, include those on the perfect crystal, and the semilocal search for the defect's structures."]}}